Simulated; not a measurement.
{"formula": "Sr2SnO4", "space_group": "P4_2/ncm", "property": "vacancy", "of": {"defect": "Sr vacancy", "charge": 0}, "method": {"name": "r²SCAN supercell, relaxed in a fixed cell", "program": "dft", "known_error": "In 25 pure metals the vacancy's energy was 0.3 eV from the measured one on average and up to 1.1 eV off, and five vacancies other than O's in compounds with a gap were 0.2 to 1.1 eV too low; no alloy or metallic compound was checked, and of magnetic compounds only two oxides, whose O vacancies were 0.3 and 0.9 eV too high."}, "notes": ["It is in a supercell of 112 atoms that repeats every 11.5 Å.", "In the compound the chemical potential of Sr is at most its element's, and wherever it is lower, the vacancy costs less by as much.", "Only the neutral defect was calculated, though in a crystal with a gap a charged one may cost less.", "The values leave out spin–orbit coupling.", "The remaining notes are on the crystal's structure and ground state.", "The gap in r²SCAN is typically 20 to 30% too narrow, by our tests."], "caution": "Some of these results are doubtful; see the notes after them.", "structure": {"origin_choice": 2, "cell": {"a": 5.772, "c": 12.503}, "sites": [["Sr", "8i", 0.0116, 0.0116, 0.1468], ["Sn", "4c", 0, 0, 0.5], ["O", "4a", 0.75, 0.25, 0], ["O", "4e", 0.25, 0.25, 0.4753], ["O", "8i", 0.0364, 0.0364, 0.6628]], "relaxed_in": "r²SCAN", "starting_structure": "a calculated one from the Materials Project"}, "values": {"formation_energy_with_its_atom_put_in_its_element_eV": 9.34, "the_same_with_no_atom_moved_eV": 10.31, "element_as": "fcc Sr (space group Fm-3m, ferromagnetic in r²SCAN, unlike the real metal; the moments lower that metal by about 8 meV per Sr atom)", "change_of_net_moment_muB": 2.0}, "ground_state": {"method": "r²SCAN", "program": "dft", "energy_above_hull_meV_per_atom": 0, "magnetic_order": "none"}, "notes_on_the_results": {"notes": ["Relaxing moves the nearest atoms: 6 O by 0.08 to 0.36 Å outwards. The distances that shorten by 0.4 Å or more, to under 3.6 Å, are 2 O–Sr from 3.17 to 2.74 Å.", "The crystal's gap in r²SCAN is 3.62 eV, and the vacancy leaves 1.0 empty states in it, about 0.6 eV above the valence band, and 1.0 empty states about 0.1 eV above the valence band.", "Many real oxides, nitrides and halides trap a hole on one or two anions beside a cation's vacancy, and a functional without exact exchange tends to spread it. So such a vacancy's empty levels may lie much deeper in the gap, and nothing here shows that it is a shallow acceptor.", "A learned potential (PET-OMat) gave DFT its first guess, and found no other low minimum by pushing the atoms around this vacancy. From the undistorted crystal, DFT reached the same energy. Four further starting structures for DFT had a new bond between two of the vacancy's anions. Those gave no clearly lower form. Also relaxed: the same site from a starting structure with bonded anions, 0.52 eV higher (its largest move is O's 1.20 Å and its shortest new contact is O–O at 1.54 Å); the same site from a starting structure with bonded anions, 0.55 eV higher (its largest move is O's 0.92 Å and its shortest new contact is O–O at 1.54 Å); the same site from a starting structure with bonded anions, 1.18 eV higher (its largest move is O's 1.53 Å and its shortest new contact is O–O at 1.53 Å); the same site from a starting structure with bonded anions, 1.39 eV higher."]}, "run_times": {"this_property": ["The learned potential PET-OMat, relaxations of a supercell with a vacancy (111 atoms, 1 defect position): 79 s on 16 vCPUs (AMD EPYC).", "r²SCAN relaxation in a fixed cell, 9 runs (4 k-points): from 39 s (112 atoms, 5 steps) to 4.0 min (111 atoms, spin-polarised, 14 steps) on 16 vCPUs (AMD EPYC), summing to 16 min.", "r²SCAN single point, 17 runs (111 atoms, spin-polarised): from 44 s (4 k-points) to 6.0 min (3×3×3 k-mesh) on 16 vCPUs (AMD EPYC), summing to 23 min.", "r²SCAN single point (28 atoms, 108 k-points): 26 s on 4 vCPUs (AMD EPYC).", "Together these used 11 vCPU-hours.", "Its runs, timed or not, include those on the perfect crystal, but not any shared ones behind its element's energy."]}}